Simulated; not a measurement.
{"formula": "Ag2Nb(S2)(P2S6)", "space_group": "Pnma", "property": "relaxed structure and ground state", "method": {"name": "optB86b-vdW", "program": "VASP 6.6.1", "in_general": "The crystal is relaxed with density functional theory in VASP, a plane-wave PAW code, using optB86b-vdW, a nonlocal van der Waals functional, with spin. DFT starts from a learned potential's guess (PET-MAD or PET-OMat) where that lies near the starting structure, and from the starting structure too where the guess goes far. A few collinear magnetic orders are tried wherever a moment survives, and the relaxation keeps the starting symmetry unless such an order lowers it. All this is at 0 K, for perfectly ordered crystals, without zero-point energy, spin–orbit coupling or a Hubbard U. VASP gives the energies, forces and stresses, and our own optimiser moves the atoms and the cell, with the stress corrected for the finite cutoff."}, "structure": {"cell": {"a": 12.16, "b": 26.658, "c": 6.75}, "sites": [["Ag", "8d", 0.0814, 0.0543, -0.0033], ["Ag", "8d", 0.1576, 0.0408, 0.5517], ["Nb", "8d", 0.1377, 0.696, 0.9811], ["P", "8d", 0.1122, 0.6068, 0.3216], ["P", "8d", 0.1645, 0.6074, 0.6428], ["S", "4c", 0.0315, 0.25, 0.044], ["S", "4c", 0.1929, 0.25, 0.512], ["S", "4c", 0.2914, 0.25, 0.7561], ["S", "4c", 0.4348, 0.25, 0.2092], ["S", "8d", 0.0099, 0.6653, 0.2672], ["S", "8d", 0.0239, 0.6232, 0.7948], ["S", "8d", 0.0386, 0.5371, 0.2913], ["S", "8d", 0.2477, 0.5402, 0.6922], ["S", "8d", 0.2344, 0.1666, 0.1921], ["S", "8d", 0.2511, 0.6228, 0.1632]], "relaxed_in": "optB86b-vdW", "starting_structure": "a measured one from the Crystallography Open Database", "before_relaxation": {"space_group": "Pnma", "cell": {"a": 12.219, "b": 26.372, "c": 6.752}, "sites": [["Ag", "8d", 0.0848, 0.0546, 0.0133], ["Ag", "8d", 0.1493, 0.0437, 0.5078], ["Nb", "8d", 0.1325, 0.6956, 0.9667], ["P", "8d", 0.1068, 0.6064, 0.3074], ["P", "8d", 0.1576, 0.6071, 0.6257], ["S", "4c", 0.0351, 0.25, 0.0604], ["S", "4c", 0.2002, 0.25, 0.4996], ["S", "4c", 0.2977, 0.25, 0.7404], ["S", "4c", 0.4388, 0.25, 0.1957], ["S", "8d", 0.005, 0.6645, 0.251], ["S", "8d", 0.0188, 0.6228, 0.7765], ["S", "8d", 0.0309, 0.5375, 0.2804], ["S", "8d", 0.2346, 0.5393, 0.6737], ["S", "8d", 0.2417, 0.1659, 0.1764], ["S", "8d", 0.2434, 0.6213, 0.1479]]}}, "values": {"volume_Å3_per_atom": 21.04, "density_g_per_cm3": 3.81, "formation_energy_eV_per_atom": -0.413, "band_gap_eV": 1.5, "least_direct_gap_eV": 1.56, "magnetic_order": "none"}, "measured": ["The calculation began from the structure of COD 1509676 (Wu and Bensch, Journal of Solid State Chemistry, 2008, doi:10.1016/j.jssc.2008.11.017)."], "notes_on_the_results": {"notes": ["Relaxed Ag₂Nb(S₂)(P₂S₆): space group Pnma, 104 atoms in the primitive cell, 21.04 Å³ per atom, 3.81 g/cm³", "Neighbours: Ag1 has 4 S (3 at 2.47 to 2.64 and 1 at 3.19 Å) and 1 Ag at 3.16 Å [AgS₄, with angles of 72 to 152°; 2 more S at 3.54 to 3.63 Å]. Ag2 has 5 S (4 at 2.57 to 2.69 and 1 at 3.08 Å) and 1 Ag at 3.16 Å. Nb has 8 S at 2.49 to 2.70 Å and 1 Nb at 2.88 Å. P1 and P2 have 3 S at 2.03 to 2.09 Å and 1 P at 2.26 Å. S1, S2, S3 and S4 have 1 S at 2.04 Å and 2 Nb at 2.49 to 2.52 Å. S5 and S9 have 1 P at 2.03 Å and 1 Nb at 2.61 Å (P–S–Nb 90 to 91°). S6 and S10 have 1 P at 2.04 Å, 1 Ag at 2.57 to 2.64 Å and 1 Nb at 2.69 to 2.70 Å. S7 has 1 P at 2.07 Å and 4 Ag (2 at 2.47 to 2.61 and 2 at 3.08 to 3.19 Å). S8 has 1 P at 2.09 Å and 3 Ag (1 at 2.49, 1 at 2.60 and 1 at 2.69 Å). The shortest Ag–P distance is 3.48 Å.", "DFT ends in this structure both from the starting structure and from a learned potential's guess.", "Formation energy: −0.413 eV per atom, from fcc Ag (space group Fm-3m), bcc Nb (space group Im-3m), black P (space group Cmce; measured enthalpies usually start from red P or else from white P, which lies higher) and orthorhombic S₈ (space group Fddd).", "Magnetism: no moments survive from a start with parallel spins.", "Band gap (optB86b-vdW): 1.50 eV, indirect, from Γ to a point near k = (0.11, 0, 0.2). At their nearest, the two edges' k-points lie 0.20 Å⁻¹ apart. The least direct gap is 1.56 eV, at a point near k = (0, 0, 0.08). Here k is in the reciprocal axes of the conventional cell."]}, "run_times": {"this_calculation": ["The learned potential PET-MAD, first guess at the structure, which DFT may not use (104 atoms): 31 s on 4 vCPUs (AMD EPYC).", "VASP, optB86b-vdW single point, 3 runs (104 atoms): from 41 min (4 k-points, spin-polarised, light settings) to 67 min (12 k-points) on 32 vCPUs, summing to 2.5 h.", "The learned potential PET-OMat, finite-difference Hessian to precondition DFT's relaxation, 2 runs (104 atoms): 32 to 40 s each on 4 vCPUs (AMD EPYC).", "VASP, optB86b-vdW relaxation, 2 runs (104 atoms, 4 k-points): 4.1 h (9 steps) and 4.8 h (7 steps) on 32 vCPUs.", "VASP, optB86b-vdW single point with band energies (104 atoms, 6 k-points, bands at 56 k-points): 3.9 h on 32 vCPUs (AMD EPYC).", "Together these used 490 vCPU-hours."]}}